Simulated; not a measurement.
{"material": "amorphous SiO₂/largely crystalline HfO₂ with an oxide layer of 75% Be and 25% Li", "family": "dipole layers between amorphous silica and largely crystalline hafnia", "design": {"dopant": "Li", "codopant": "Be", "share": 75}, "added_cations_1e14_per_cm2": {"Be": 5.44, "Li": 1.81}, "method": "Learned potentials made this structure. NEP89 quenched the two films, and PET-MAD relaxed them, and then, with every mass set to 25 u, melted the middle of the stack at 5000 K, held it at 3200 K for 4.5 ps, cooled it to 1400 K in 9 ps and then to 100 K, and relaxed it. r²SCAN at 500 eV (PAW, Γ point, dipole correction) then relaxed it for up to 12 steps, towards 0.12 eV/Å. Atoms tagged 0 stayed where the potentials put them, and those tagged 2 moved as one body. The undoped stacks' and crystalline oxides' values were calculated beforehand in the DFT code, with the same PAW files. A threshold shift is the vacuum step of a blank, which is the same stack with a layer of HfO₂, less this stack's.", "check_against_measurements": "This method missed its check: for six elements, differences between mean shifts were 0.32 V off, where 0.25 was allowed and predicting no change gives 0.44. That supports a large change's direction, and not its size. The other quantities are unchecked. No measured shift was compared for Be. No measured shift was compared for Li.", "limits": "There is no silicon channel, gate metal or fixed charge, and the layer was put at the interface by hand. The potentials have no explicit long-range electrostatics. PET-MAD's energies favour large dipoles more than r²SCAN's do, so it probably exaggerates differences between layers. The slab's free faces can set its gap. The melt's height is fixed by an assumed volume for each oxide, which the added thickness mostly repeats.", "note": "This is one small glass. Its step scatters from glass to glass by 0.6 to 1.2 V, depending on the layer, so only the mean of many is a prediction. A state's shares are as the DFT code divides it among the atoms, and another division would give other shares.", "zero_of_the_shifts": "The blank only adds HfO₂ to HfO₂, which should shift nothing, yet its vacuum step lies 0.26 ± 0.05 V from that of the stack with no layer, for an unknown cause. So the zero of these shifts is unsure by about that much, and those from the blank were mostly more negative than the measured ones. This layer's mean shift is negative from the blank and positive from the stack with no layer, so the calculation doesn't show which way it moves a threshold.", "threshold_shift_of_all_cells_V": {"mean": -0.21, "standard_error": 0.079, "cells": 128, "mean_from_the_stack_with_no_layer": 0.055}, "r2SCAN": {"vacuum_step_hafnia_less_silica_eV": -0.728, "slab_gap_eV": 4.496, "highest_filled_state_shares": {"O": 0.95, "Si": 0.0, "Hf": 0.05, "Be": 0.0, "Li": 0.0}, "lowest_empty_state_shares": {"O": 0.42, "Si": 0.0, "Hf": 0.58, "Be": 0.0, "Li": 0.0}, "threshold_shift_V": 0.181, "largest_force_left_eV_per_angstrom": 0.071, "dopants": {"Be": {"effective_coordination_number": 3.22, "oxygen_bond_angstrom": 1.584, "share_of_its_oxygens_on_Si": 0.5, "share_of_its_oxygens_on_Hf": 0.5}, "Li": {"effective_coordination_number": 2.82, "oxygen_bond_angstrom": 2.021, "share_of_its_oxygens_on_Si": 1.0, "share_of_its_oxygens_on_Hf": 0.17}}, "Si_O_Si_bridges": 41, "oxygens_on_one_Si": 14, "O_O_bonds": 0}, "structure_from_the_learned_potentials": {"cell_angstrom": [10.5, 10.5, 28.0], "elements": "O O Si Si O O O O O Si O O O Si Si Si O O Si O Si O O Si O Si O Si O O O O O O O Si Si O Si O Si Si Si O O O Si Si O Si O O O O Si O O Si O O O O O O Si O O O O O Si O Hf O O O O Hf Hf Hf O O O O O Hf O Hf O Hf O O O O Hf Hf O O Hf O O O Hf Hf Hf O O O O Hf O O Hf O O Hf Hf O O O O O O O O Hf O Hf O O O O Hf O O O Hf Hf O Hf O O Hf O Be Be Li Be O O Be O O Li O O O Be Be", "tags": "010111000101001111101011001110110110000000100001010000011011101101010011221212221111212121112222121211121222112221121122122111121112122122211212111111111111111", "positions_angstrom": [[4.548, 9.423, 6.468], [9.741, 3.377, 9.63], [1.286, 8.733, 9.077], [0.553, 2.42, 9.977], [5.349, 3.914, 12.624], [3.947, 2.099, 11.358], [8.358, 1.677, 8.638], [8.595, 7.397, 7.932], [8.01, 4.345, 7.743], [4.48, 5.588, 10.276], [7.079, 8.586, 5.978], [0.215, 1.313, 11.091], [4.397, 6.359, 8.855], [4.321, 5.8, 7.358], [4.098, 2.971, 15.771], [4.021, 3.057, 12.718], [8.858, 8.517, 10.33], [8.572, 4.325, 12.286], [9.382, 5.614, 11.76], [0.946, 1.65, 8.62], [9.357, 7.282, 9.366], [2.76, 8.645, 8.39], [5.994, 1.547, 9.89], [4.832, 6.93, 15.051], [8.089, 6.135, 5.752], [7.242, 4.876, 6.399], [7.713, 9.442, 12.626], [4.583, 2.448, 9.888], [4.32, 1.508, 16.544], [6.336, 0.711, 5.496], [2.608, 3.519, 16.16], [2.961, 5.68, 10.885], [6.229, 2.314, 7.536], [3.275, 6.619, 15.31], [2.621, 3.916, 12.768], [0.662, 1.818, 7.009], [0.393, 9.435, 6.402], [3.767, 2.085, 8.47], [6.037, 2.273, 5.938], [2.039, 2.406, 6.434], [8.977, 3.139, 8.207], [6.831, 1.205, 8.536], [0.899, 10.427, 11.687], [0.237, 0.528, 6.103], [6.647, 10.227, 7.915], [4.456, 2.57, 5.797], [3.451, 2.866, 7.053], [8.967, 8.608, 11.964], [1.895, 8.942, 5.96], [1.892, 4.653, 11.52], [9.952, 2.892, 6.924], [6.951, 3.549, 5.426], [3.434, 4.455, 7.335], [9.718, 8.455, 5.809], [8.378, 7.651, 6.344], [4.879, 4.041, 9.86], [1.661, 3.492, 10.396], [3.227, 8.516, 6.816], [10.24, 9.5, 12.365], [0.492, 5.354, 11.918], [4.046, 2.361, 14.226], [3.613, 6.975, 6.488], [5.685, 6.22, 13.897], [5.506, 6.234, 11.326], [6.135, 9.835, 6.418], [9.011, 5.924, 10.183], [0.512, 7.299, 9.254], [9.012, 7.058, 12.504], [0.296, 9.447, 8.015], [5.799, 5.492, 6.792], [7.642, 0.42, 13.451], [1.468, 9.567, 10.429], [1.472, 0.112, 21.044], [5.307, 8.866, 20.565], [8.224, 5.387, 16.854], [0.104, 0.116, 22.517], [9.036, 7.055, 18.727], [9.309, 1.862, 22.144], [1.471, 7.112, 21.043], [9.309, 8.86, 22.147], [1.133, 7.125, 18.92], [9.254, 3.54, 18.368], [3.972, 0.226, 18.691], [8.681, 8.732, 16.855], [5.352, 7.115, 22.523], [7.567, 7.149, 17.257], [8.164, 0.112, 22.572], [5.114, 5.098, 18.162], [2.584, 1.862, 20.76], [10.222, 5.368, 18.442], [3.553, 8.528, 17.457], [6.491, 3.664, 18.807], [0.105, 7.115, 22.517], [8.164, 3.613, 22.571], [4.056, 8.861, 22.148], [6.721, 7.112, 21.049], [3.208, 5.585, 17.934], [0.057, 5.368, 20.56], [2.426, 10.341, 17.344], [7.832, 1.862, 20.761], [9.344, 1.728, 16.71], [1.433, 1.611, 17.142], [8.006, 3.386, 16.733], [1.472, 3.612, 21.043], [5.159, 9.082, 18.483], [8.163, 7.111, 22.574], [5.352, 0.114, 22.522], [7.833, 5.363, 20.76], [4.914, 8.484, 14.498], [5.289, 1.876, 18.43], [7.835, 8.862, 20.761], [5.353, 3.614, 22.523], [4.056, 5.362, 22.149], [6.069, 0.507, 13.82], [1.256, 3.728, 18.835], [4.057, 1.861, 22.15], [7.944, 0.145, 17.0], [6.039, 9.646, 16.64], [0.057, 8.866, 20.56], [5.306, 5.367, 20.566], [6.25, 7.176, 18.837], [0.104, 3.614, 22.515], [2.911, 3.613, 22.571], [8.516, 0.386, 14.847], [1.183, 10.482, 18.977], [10.48, 1.834, 18.465], [5.662, 6.679, 16.483], [6.721, 0.111, 21.05], [6.567, 0.097, 18.911], [8.678, 3.129, 14.836], [0.593, 5.733, 16.747], [2.912, 0.112, 22.572], [4.794, 10.343, 15.114], [0.057, 1.867, 20.558], [2.585, 8.862, 20.757], [9.228, 0.104, 18.574], [9.308, 5.362, 22.145], [6.72, 3.613, 21.049], [5.305, 1.868, 20.565], [2.131, 6.976, 16.914], [3.948, 3.386, 18.558], [2.911, 7.112, 22.57], [10.241, 8.764, 18.474], [2.584, 5.362, 20.759], [1.495, 2.432, 15.839], [8.409, 3.171, 13.325], [8.1, 2.734, 11.049], [2.601, 4.008, 17.969], [1.036, 8.835, 16.922], [1.958, 0.254, 12.803], [1.708, 0.604, 14.245], [0.68, 1.72, 14.73], [8.098, 1.756, 12.646], [5.959, 7.861, 12.827], [2.739, 10.437, 15.271], [5.255, 3.998, 16.293], [6.783, 1.821, 16.972], [9.598, 1.702, 15.089], [5.59, 5.395, 12.643]]}, "structure_after_r2SCAN": {"cell_angstrom": [10.5, 10.5, 28.0], "elements": "O O Si Si O O O O O Si O O O Si Si Si O O Si O Si O O Si O Si O Si O O O O O O O Si Si O Si O Si Si Si O O O Si Si O Si O O O O Si O O Si O O O O O O Si O O O O O Si O Hf O O O O Hf Hf Hf O O O O O Hf O Hf O Hf O O O O Hf Hf O O Hf O O O Hf Hf Hf O O O O Hf O O Hf O O Hf Hf O O O O O O O O Hf O Hf O O O O Hf O O O Hf Hf O Hf O O Hf O Be Be Li Be O O Be O O Li O O O Be Be", "tags": "010111000101001111101011001110110110000000100001010000011011101101010011221212221111212121112222121211121222112221121122122111121112122122211212111111111111111", "positions_angstrom": [[4.548, 9.423, 6.468], [9.731, 3.37, 9.633], [1.286, 8.733, 9.077], [0.538, 2.408, 9.979], [5.369, 3.805, 12.565], [3.904, 2.056, 11.313], [8.358, 1.677, 8.638], [8.595, 7.397, 7.932], [8.01, 4.345, 7.743], [4.463, 5.567, 10.262], [7.079, 8.586, 5.978], [0.198, 1.296, 11.084], [4.397, 6.359, 8.855], [4.321, 5.8, 7.358], [4.085, 2.844, 15.699], [4.008, 2.997, 12.673], [8.872, 8.51, 10.31], [8.552, 4.318, 12.271], [9.38, 5.603, 11.756], [0.946, 1.65, 8.62], [9.362, 7.27, 9.36], [2.76, 8.645, 8.39], [5.994, 1.551, 9.884], [4.84, 6.795, 14.972], [8.089, 6.135, 5.752], [7.242, 4.876, 6.399], [7.691, 9.426, 12.53], [4.577, 2.434, 9.878], [4.316, 1.372, 16.435], [6.336, 0.711, 5.496], [2.596, 3.379, 16.104], [2.944, 5.67, 10.858], [6.229, 2.314, 7.536], [3.286, 6.439, 15.2], [2.645, 3.908, 12.739], [0.662, 1.818, 7.009], [0.393, 9.435, 6.402], [3.767, 2.085, 8.47], [6.037, 2.273, 5.938], [2.039, 2.406, 6.434], [8.977, 3.139, 8.207], [6.831, 1.205, 8.536], [0.891, 10.415, 11.67], [0.237, 0.528, 6.103], [6.647, 10.227, 7.915], [4.456, 2.57, 5.797], [3.451, 2.866, 7.053], [8.968, 8.596, 11.94], [1.895, 8.942, 5.96], [1.886, 4.642, 11.511], [9.952, 2.892, 6.924], [6.951, 3.549, 5.426], [3.434, 4.455, 7.335], [9.718, 8.455, 5.809], [8.378, 7.651, 6.344], [4.867, 4.027, 9.842], [1.644, 3.48, 10.395], [3.227, 8.516, 6.816], [10.244, 9.48, 12.355], [0.488, 5.338, 11.923], [4.007, 2.269, 14.149], [3.613, 6.975, 6.488], [5.741, 6.083, 13.858], [5.505, 6.175, 11.319], [6.135, 9.835, 6.418], [9.015, 5.912, 10.177], [0.512, 7.299, 9.254], [9.016, 7.05, 12.49], [0.296, 9.447, 8.015], [5.799, 5.492, 6.792], [7.599, 0.384, 13.363], [1.47, 9.568, 10.415], [1.45, -0.068, 20.927], [5.285, 8.686, 20.448], [8.254, 5.235, 16.763], [0.082, -0.064, 22.4], [9.02, 6.9, 18.63], [9.287, 1.682, 22.027], [1.449, 6.932, 20.926], [9.287, 8.68, 22.03], [1.119, 6.949, 18.795], [9.236, 3.376, 18.293], [3.964, 0.041, 18.56], [8.67, 8.577, 16.743], [5.33, 6.935, 22.406], [7.579, 6.983, 17.156], [8.142, -0.068, 22.455], [5.102, 4.956, 18.095], [2.562, 1.682, 20.643], [10.203, 5.206, 18.326], [3.535, 8.348, 17.346], [6.489, 3.504, 18.681], [0.082, 6.935, 22.4], [8.142, 3.432, 22.454], [4.034, 8.681, 22.031], [6.698, 6.932, 20.932], [3.202, 5.428, 17.842], [0.034, 5.188, 20.443], [2.399, 10.15, 17.249], [7.81, 1.682, 20.644], [9.322, 1.586, 16.621], [1.427, 1.442, 17.053], [7.968, 3.242, 16.681], [1.449, 3.432, 20.926], [5.15, 8.9, 18.356], [8.141, 6.931, 22.457], [5.33, -0.066, 22.404], [7.811, 5.183, 20.643], [4.877, 8.343, 14.378], [5.266, 1.705, 18.318], [7.812, 8.681, 20.644], [5.33, 3.434, 22.406], [4.034, 5.182, 22.032], [6.025, 0.437, 13.738], [1.247, 3.566, 18.721], [4.035, 1.681, 22.033], [7.929, -0.012, 16.894], [6.01, 9.503, 16.515], [0.035, 8.686, 20.443], [5.284, 5.187, 20.449], [6.243, 6.987, 18.74], [0.082, 3.433, 22.398], [2.889, 3.433, 22.454], [8.486, 0.301, 14.741], [1.161, 10.292, 18.864], [10.464, 1.671, 18.357], [5.649, 6.569, 16.411], [6.699, -0.069, 20.932], [6.554, -0.088, 18.791], [8.658, 3.026, 14.777], [0.584, 5.552, 16.628], [2.89, -0.068, 22.455], [4.772, 10.2, 15.013], [0.034, 1.687, 20.441], [2.563, 8.682, 20.64], [9.214, -0.059, 18.462], [9.286, 5.182, 22.028], [6.698, 3.432, 20.932], [5.283, 1.687, 20.448], [2.116, 6.792, 16.795], [3.944, 3.227, 18.477], [2.889, 6.932, 22.453], [10.223, 8.599, 18.359], [2.562, 5.182, 20.642], [1.477, 2.308, 15.784], [8.386, 3.126, 13.282], [8.036, 2.782, 11.021], [2.603, 3.85, 17.882], [1.018, 8.65, 16.804], [1.995, 0.232, 12.739], [1.712, 0.527, 14.183], [0.662, 1.62, 14.66], [8.047, 1.732, 12.573], [5.812, 7.712, 12.66], [2.714, 10.308, 15.185], [5.255, 3.856, 16.215], [6.767, 1.656, 16.879], [9.575, 1.607, 15.013], [5.646, 5.277, 12.598]]}, "run_times": ["melt and quench of 2 cells with the learned potential PET-MAD, 64 runs (159 atoms): 2,230 to 5,603 s each on 4 vCPUs (AMD EPYC, Intel Xeon).", "r²SCAN relaxation, 128 runs (159 atoms): 107 to 1,411 s each on 16 vCPUs (AMD EPYC, Intel Xeon).", "HSE06 single point, 4 runs (159 atoms): 487 to 757 s each on 16 vCPUs (AMD EPYC, Intel Xeon)."]}